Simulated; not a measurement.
{"material": "amorphous DyGaO₃ on GaN", "family": "amorphous insulators on GaN and silicon carbide", "design": {"channel": "GaN", "host": "Dy", "guest": "Ga", "share": 0.5, "nitrogen": 0}, "what": "one periodic stack of amorphous DyGaO₃ and GaN(0001), with two interfaces", "formula": "Dy23Ga143H18N120O78", "method": "Quenched from the melt with the learned potential PET-MAD, and partly relaxed in r²SCAN (our DFT code) with the channel's inner planes held. The barriers use this stack's line-up, HSE06 edges for the channel, and dielectric-dependent PBE0 edges for the vibrating glass. The channel is two mirrored halves, whose backs are capped with hydrogen and face each other across a gap.", "check_against_measurements": {"summary": "Barriers for holes were compared with 18 photoemission values from three groups, mostly of simple oxides on GaN. A change of insulator within one group's values was 0.63 eV off, against 1.03 eV for predicting no change, but among the metal oxides alone it was hardly better than predicting no change. Barriers for electrons failed the same check (1.6 eV off, no better than no change), and oxynitrides, the interface's own dipole and the other properties are unchecked.", "properties": {"barrier for holes": {"bar": "missed, with an error in a change of 0.63 eV, where 0.5 was allowed and predicting no change gives 1.03", "least_change_taken_as_resolved": "0.65 eV"}}, "failed": {"barrier for electrons": "an error in a change of 1.63 eV, against a bar of 0.50 and 1.60 for predicting no change"}}, "known_limit": "Against 12 measured cases on GaN and SiC, ten of this method's conduction edges were within about 0.8 eV, as often high as low. MgO's was about 3 eV too low, and that of an oxide of Al and Ti 1.5 eV too high. So a change in the barrier for electrons between insulators was no better than predicting none. Where our DFT code holds a lanthanide's 4f shell in the core, it uses pslibrary's PAW files with an added f projector. That projector was set by agreement with VASP, so a repeat in VASP isn't wholly independent.", "caveats": ["The learned potential treated Dy as Y. DFT has Dy with its 4f shell in the core, so the edges leave out any 4f levels.", "By our own rule, a cell is partly crystallised if its cations' strongest Bragg peak is over half a perfect crystal's. Glassy ones have 0.15 to 0.4 of it, and some lie between.", "The hybrid's gaps of these glasses can miss those of real films by about 2 eV either way. Silica's is 9.9 eV against a measured 8.9 (Afanas'ev and Stesmans, 2000), and MgO's barriers on GaN are 2.3 eV for holes and 0.1 for electrons, against a measured 1.2 and 2.8 (Supardan and colleagues, 2019)."], "against_photoemission": "This very pair wasn't compared. In the check's Ga₂O₃ on GaN, the insulator's conduction edge over the channel's valence edge is 0.38 eV below one group's measured value, and the barrier for holes is within 0.1 eV of one group's measured value. This design may miss by another amount.", "quench_ps": 13.8, "partly_crystallised": false, "strongest_bragg_peak_of_the_cations": 0.273, "barriers_ev": {"electrons": 0.644, "holes": 1.523}, "r2scan_gap_at_one_k_point_ev": 2.26, "largest_force_left_ev_angstrom": 0.108, "structure_from_learned_potential": {"lattice_angstrom": [[9.567, 5.524, 0.0], [-9.567, 5.524, 0.0], [0.0, 0.0, 45.965]], "sites_fractional": [["Ga", 0.0018, 0.505, 0.609], ["Ga", 0.1661, 0.8348, 0.6096], ["Ga", 0.0072, 0.0086, 0.6131], ["Ga", 0.1702, 0.3419, 0.6111], ["Ga", 0.3342, 0.6743, 0.6107], ["Ga", 0.3368, 0.1719, 0.6103], ["Ga", 0.4988, 0.5079, 0.6121], ["Ga", 0.6715, 0.8398, 0.6105], ["Ga", 0.5024, 0.0043, 0.6091], ["Ga", 0.6714, 0.3423, 0.6089], ["Ga", 0.8337, 0.6702, 0.6119], ["Ga", 0.8375, 0.1686, 0.6108], ["N", 0.1679, 0.6699, 0.5955], ["N", 0.3336, 0.0036, 0.5963], ["N", 0.1711, 0.1744, 0.5973], ["N", 0.3342, 0.5073, 0.5965], ["N", 0.5033, 0.8376, 0.5966], ["N", 0.5022, 0.3412, 0.5969], ["N", 0.6682, 0.6706, 0.5972], ["N", 0.8394, 0.0041, 0.5966], ["N", 0.6718, 0.1731, 0.5966], ["N", 0.8364, 0.5072, 0.596], ["N", 0.9988, 0.838, 0.5975], ["N", 0.0018, 0.3371, 0.5967], ["Ga", 0.1672, 0.6671, 0.5535], ["Ga", 0.333, 0.0004, 0.5539], ["Ga", 0.1667, 0.1673, 0.5545], ["Ga", 0.3335, 0.5008, 0.5543], ["Ga", 0.5005, 0.8333, 0.554], ["Ga", 0.4999, 0.3347, 0.5542], ["Ga", 0.6668, 0.6668, 0.5546], ["Ga", 0.8346, 0.0004, 0.5543], ["Ga", 0.668, 0.1676, 0.554], ["Ga", 0.8339, 0.5015, 0.5536], ["Ga", 0.9992, 0.8341, 0.5547], ["Ga", 0.0004, 0.3335, 0.5541], ["N", 0.0, 0.5, 0.54], ["N", 0.1667, 0.8333, 0.54], ["N", 0.0, 0.0, 0.54], ["N", 0.1667, 0.3333, 0.54], ["N", 0.3333, 0.6667, 0.54], ["N", 0.3333, 0.1667, 0.54], ["N", 0.5, 0.5, 0.54], ["N", 0.6667, 0.8333, 0.54], ["N", 0.5, 0.0, 0.54], ["N", 0.6667, 0.3333, 0.54], ["N", 0.8333, 0.6667, 0.54], ["N", 0.8333, 0.1667, 0.54], ["Ga", 0.0, 0.5, 0.4974], ["Ga", 0.1667, 0.8333, 0.4974], ["Ga", 0.0, 0.0, 0.4974], ["Ga", 0.1667, 0.3333, 0.4974], ["Ga", 0.3333, 0.6667, 0.4974], ["Ga", 0.3333, 0.1667, 0.4974], ["Ga", 0.5, 0.5, 0.4974], ["Ga", 0.6667, 0.8333, 0.4974], ["Ga", 0.5, 0.0, 0.4974], ["Ga", 0.6667, 0.3333, 0.4974], ["Ga", 0.8333, 0.6667, 0.4974], ["Ga", 0.8333, 0.1667, 0.4974], ["N", 0.1667, 0.6667, 0.4835], ["N", 0.3333, 1.0, 0.4835], ["N", 0.1667, 0.1667, 0.4835], ["N", 0.3333, 0.5, 0.4835], ["N", 0.5, 0.8333, 0.4835], ["N", 0.5, 0.3333, 0.4835], ["N", 0.6667, 0.6667, 0.4835], ["N", 0.8333, 1.0, 0.4835], ["N", 0.6667, 0.1667, 0.4835], ["N", 0.8333, 0.5, 0.4835], ["N", 0.0, 0.8333, 0.4835], ["N", 1.0, 0.3333, 0.4835], ["Ga", 0.1667, 0.6667, 0.4409], ["Ga", 0.3333, 1.0, 0.4409], ["Ga", 0.1667, 0.1667, 0.4409], ["Ga", 0.3333, 0.5, 0.4409], ["Ga", 0.5, 0.8333, 0.4409], ["Ga", 0.5, 0.3333, 0.4409], ["Ga", 0.6667, 0.6667, 0.4409], ["Ga", 0.8333, 1.0, 0.4409], ["Ga", 0.6667, 0.1667, 0.4409], ["Ga", 0.8333, 0.5, 0.4409], ["Ga", 0.0, 0.8333, 0.4409], ["Ga", 1.0, 0.3333, 0.4409], ["N", 0.0, 0.5, 0.427], ["N", 0.1667, 0.8333, 0.427], ["N", 0.0, 0.0, 0.427], ["N", 0.1667, 0.3333, 0.427], ["N", 0.3333, 0.6667, 0.427], ["N", 0.3333, 0.1667, 0.427], ["N", 0.5, 0.5, 0.427], ["N", 0.6667, 0.8333, 0.427], ["N", 0.5, 0.0, 0.427], ["N", 0.6667, 0.3333, 0.427], ["N", 0.8333, 0.6667, 0.427], ["N", 0.8333, 0.1667, 0.427], ["Ga", 0.0, 0.5, 0.3844], ["Ga", 0.1667, 0.8333, 0.3844], ["Ga", 0.0, 0.0, 0.3844], ["Ga", 0.1667, 0.3333, 0.3844], ["Ga", 0.3333, 0.6667, 0.3844], ["Ga", 0.3333, 0.1667, 0.3844], ["Ga", 0.5, 0.5, 0.3844], ["Ga", 0.6667, 0.8333, 0.3844], ["Ga", 0.5, 0.0, 0.3844], ["Ga", 0.6667, 0.3333, 0.3844], ["Ga", 0.8333, 0.6667, 0.3844], ["Ga", 0.8333, 0.1667, 0.3844], ["N", 0.1667, 0.6667, 0.3705], ["N", 0.3333, 1.0, 0.3705], ["N", 0.1667, 0.1667, 0.3705], ["N", 0.3333, 0.5, 0.3705], ["N", 0.5, 0.8333, 0.3705], ["N", 0.5, 0.3333, 0.3705], ["N", 0.6667, 0.6667, 0.3705], ["N", 0.8333, 1.0, 0.3705], ["N", 0.6667, 0.1667, 0.3705], ["N", 0.8333, 0.5, 0.3705], ["N", 0.0, 0.8333, 0.3705], ["N", 1.0, 0.3333, 0.3705], ["H", 0.3333, 1.0, 0.3483], ["H", 0.1667, 0.1667, 0.3483], ["H", 0.3333, 0.5, 0.3483], ["H", 0.5, 0.8333, 0.3483], ["H", 0.6667, 0.6667, 0.3483], ["H", 0.6667, 0.1667, 0.3483], ["H", 0.8333, 0.5, 0.3483], ["H", 0.0, 0.8333, 0.3483], ["H", 1.0, 0.3333, 0.3483], ["Ga", 0.0009, 0.5002, 0.0023], ["Ga", 0.1663, 0.8345, 0.9988], ["Ga", 0.9936, 0.9975, 0.9997], ["Ga", 0.1639, 0.3311, 0.0004], ["Ga", 0.3297, 0.6638, 0.0025], ["Ga", 0.3322, 0.1668, 0.9995], ["Ga", 0.493, 0.4937, 0.9988], ["Ga", 0.663, 0.8298, 0.0011], ["Ga", 0.5009, 0.9965, 0.0008], ["Ga", 0.6678, 0.3318, 0.999], ["Ga", 0.8296, 0.6617, 0.9994], ["Ga", 0.83, 0.1634, 0.0006], ["N", 0.1654, 0.6693, 0.0147], ["N", 0.3337, 0.9999, 0.0134], ["N", 0.1628, 0.1633, 0.0133], ["N", 0.3304, 0.497, 0.0147], ["N", 0.4976, 0.8295, 0.0149], ["N", 0.5011, 0.3318, 0.0133], ["N", 0.6628, 0.6618, 0.013], ["N", 0.8288, 0.9968, 0.0146], ["N", 0.6646, 0.1657, 0.014], ["N", 0.8321, 0.4982, 0.014], ["N", 0.9967, 0.8306, 0.013], ["N", 0.997, 0.3303, 0.0142], ["Ga", 0.1667, 0.6679, 0.0569], ["Ga", 0.3333, 0.0, 0.056], ["Ga", 0.1662, 0.166, 0.0561], ["Ga", 0.3335, 0.4994, 0.0567], ["Ga", 0.5001, 0.8332, 0.0571], ["Ga", 0.5005, 0.3332, 0.0559], ["Ga", 0.6661, 0.6657, 0.056], ["Ga", 0.833, 0.9997, 0.0568], ["Ga", 0.6665, 0.167, 0.0564], ["Ga", 0.8326, 0.4997, 0.0565], ["Ga", 0.9997, 0.8329, 0.0558], ["Ga", 0.9997, 0.3326, 0.0567], ["N", 0.0, 0.5, 0.0704], ["N", 0.1667, 0.8333, 0.0704], ["N", 0.0, 0.0, 0.0704], ["N", 0.1667, 0.3333, 0.0704], ["N", 0.3333, 0.6667, 0.0704], ["N", 0.3333, 0.1667, 0.0704], ["N", 0.5, 0.5, 0.0704], ["N", 0.6667, 0.8333, 0.0704], ["N", 0.5, 0.0, 0.0704], ["N", 0.6667, 0.3333, 0.0704], ["N", 0.8333, 0.6667, 0.0704], ["N", 0.8333, 0.1667, 0.0704], ["Ga", 0.0, 0.5, 0.113], ["Ga", 0.1667, 0.8333, 0.113], ["Ga", 0.0, 0.0, 0.113], ["Ga", 0.1667, 0.3333, 0.113], ["Ga", 0.3333, 0.6667, 0.113], ["Ga", 0.3333, 0.1667, 0.113], ["Ga", 0.5, 0.5, 0.113], ["Ga", 0.6667, 0.8333, 0.113], ["Ga", 0.5, 0.0, 0.113], ["Ga", 0.6667, 0.3333, 0.113], ["Ga", 0.8333, 0.6667, 0.113], ["Ga", 0.8333, 0.1667, 0.113], ["N", 0.1667, 0.6667, 0.1269], ["N", 0.3333, 1.0, 0.1269], ["N", 0.1667, 0.1667, 0.1269], ["N", 0.3333, 0.5, 0.1269], ["N", 0.5, 0.8333, 0.1269], ["N", 0.5, 0.3333, 0.1269], ["N", 0.6667, 0.6667, 0.1269], ["N", 0.8333, 1.0, 0.1269], ["N", 0.6667, 0.1667, 0.1269], ["N", 0.8333, 0.5, 0.1269], ["N", 0.0, 0.8333, 0.1269], ["N", 1.0, 0.3333, 0.1269], ["Ga", 0.1667, 0.6667, 0.1695], ["Ga", 0.3333, 1.0, 0.1695], ["Ga", 0.1667, 0.1667, 0.1695], ["Ga", 0.3333, 0.5, 0.1695], ["Ga", 0.5, 0.8333, 0.1695], ["Ga", 0.5, 0.3333, 0.1695], ["Ga", 0.6667, 0.6667, 0.1695], ["Ga", 0.8333, 1.0, 0.1695], ["Ga", 0.6667, 0.1667, 0.1695], ["Ga", 0.8333, 0.5, 0.1695], ["Ga", 0.0, 0.8333, 0.1695], ["Ga", 1.0, 0.3333, 0.1695], ["N", 0.0, 0.5, 0.1834], ["N", 0.1667, 0.8333, 0.1834], ["N", 0.0, 0.0, 0.1834], ["N", 0.1667, 0.3333, 0.1834], ["N", 0.3333, 0.6667, 0.1834], ["N", 0.3333, 0.1667, 0.1834], ["N", 0.5, 0.5, 0.1834], ["N", 0.6667, 0.8333, 0.1834], ["N", 0.5, 0.0, 0.1834], ["N", 0.6667, 0.3333, 0.1834], ["N", 0.8333, 0.6667, 0.1834], ["N", 0.8333, 0.1667, 0.1834], ["Ga", 0.0, 0.5, 0.226], ["Ga", 0.1667, 0.8333, 0.226], ["Ga", 0.0, 0.0, 0.226], ["Ga", 0.1667, 0.3333, 0.226], ["Ga", 0.3333, 0.6667, 0.226], ["Ga", 0.3333, 0.1667, 0.226], ["Ga", 0.5, 0.5, 0.226], ["Ga", 0.6667, 0.8333, 0.226], ["Ga", 0.5, 0.0, 0.226], ["Ga", 0.6667, 0.3333, 0.226], ["Ga", 0.8333, 0.6667, 0.226], ["Ga", 0.8333, 0.1667, 0.226], ["N", 0.1667, 0.6667, 0.2399], ["N", 0.3333, 1.0, 0.2399], ["N", 0.1667, 0.1667, 0.2399], ["N", 0.3333, 0.5, 0.2399], ["N", 0.5, 0.8333, 0.2399], ["N", 0.5, 0.3333, 0.2399], ["N", 0.6667, 0.6667, 0.2399], ["N", 0.8333, 1.0, 0.2399], ["N", 0.6667, 0.1667, 0.2399], ["N", 0.8333, 0.5, 0.2399], ["N", 0.0, 0.8333, 0.2399], ["N", 1.0, 0.3333, 0.2399], ["H", 0.3333, 1.0, 0.2621], ["H", 0.1667, 0.1667, 0.2621], ["H", 0.3333, 0.5, 0.2621], ["H", 0.5, 0.8333, 0.2621], ["H", 0.6667, 0.6667, 0.2621], ["H", 0.6667, 0.1667, 0.2621], ["H", 0.8333, 0.5, 0.2621], ["H", 0.0, 0.8333, 0.2621], ["H", 1.0, 0.3333, 0.2621], ["Ga", 0.8391, 0.5002, 0.6709], ["O", 0.4829, 0.7065, 0.6963], ["O", 0.4915, 0.6888, 0.9131], ["O", 0.5409, 0.7768, 0.7662], ["Ga", 0.8199, 0.0055, 0.6728], ["O", 0.3493, 0.4225, 0.7037], ["O", 0.9627, 0.47, 0.7559], ["O", 0.8123, 0.1379, 0.9607], ["O", 0.8341, 0.5411, 0.8541], ["O", 0.7467, 0.0583, 0.9094], ["Ga", 0.1681, 0.5033, 0.9446], ["Dy", 0.0515, 0.8705, 0.6828], ["O", 0.2833, 0.1063, 0.8994], ["O", 0.0118, 0.8573, 0.8783], ["Ga", 0.835, 0.8619, 0.8732], ["O", 0.9579, 0.3713, 0.8447], ["Dy", 0.9974, 0.3404, 0.68], ["O", 0.3212, 0.6883, 0.651], ["Dy", 0.4662, 0.8907, 0.6879], ["O", 0.5072, 0.9793, 0.9607], ["O", 0.9755, 0.644, 0.6958], ["O", 0.6807, 0.9981, 0.8056], ["O", 0.5439, 0.8852, 0.8588], ["Dy", 0.2303, 0.2292, 0.6809], ["O", 0.5077, 0.3874, 0.8334], ["Dy", 0.6253, 0.6177, 0.9298], ["O", 0.2449, 0.8258, 0.7026], ["O", 0.3877, 0.4512, 0.7765], ["O", 0.2478, 0.8836, 0.7657], ["O", 0.7059, 0.3368, 0.9586], ["Dy", 0.4451, 0.5887, 0.7372], ["O", 0.6738, 0.3517, 0.65], ["Dy", 0.3785, 0.0831, 0.7413], ["O", 0.7005, 0.0296, 0.6997], ["Ga", 0.5743, 0.9957, 0.8906], ["Ga", 0.6658, 0.9811, 0.7626], ["O", 0.9832, 0.9002, 0.8129], ["O", 0.9919, 0.5061, 0.6496], ["O", 0.6097, 0.2953, 0.7499], ["Dy", 0.5436, 0.3844, 0.7843], ["O", 0.8674, 0.1638, 0.6504], ["O", 0.8134, 0.9367, 0.7644], ["O", 0.6576, 0.63, 0.7266], ["Dy", 0.9912, 0.8309, 0.9332], ["O", 0.0529, 0.2361, 0.7147], ["O", 0.487, 0.5383, 0.6513], ["Ga", 0.9939, 0.6608, 0.8749], ["O", 0.1669, 0.4678, 0.8049], ["O", 0.8702, 0.9056, 0.699], ["O", 0.8167, 0.6482, 0.653], ["Dy", 0.0071, 0.0466, 0.7376], ["O", 0.511, 0.4416, 0.8953], ["Dy", 0.3415, 0.6705, 0.8798], ["O", 0.3184, 0.6641, 0.9618], ["O", 0.9173, 0.042, 0.8593], ["Ga", 0.3723, 0.8068, 0.7682], ["O", 0.8224, 0.6406, 0.9584], ["Ga", 0.0922, 0.5537, 0.8252], ["Ga", 0.7836, 0.344, 0.7648], ["Dy", 0.0845, 0.6928, 0.7398], ["O", 0.1816, 0.473, 0.906], ["O", 0.8023, 0.8373, 0.9129], ["O", 0.1743, 0.5379, 0.6948], ["O", 0.1692, 0.3493, 0.9605], ["Ga", 0.4738, 0.8027, 0.9421], ["O", 0.6431, 0.1889, 0.8482], ["Dy", 0.1135, 0.4019, 0.7567], ["O", 0.6887, 0.8563, 0.6506], ["O", 0.9615, 0.8042, 0.7485], ["O", 0.2586, 0.6318, 0.7519], ["O", 0.5096, 0.0243, 0.6486], ["Dy", 0.9119, 0.0472, 0.8097], ["O", 0.8183, 0.3544, 0.698], ["Dy", 0.2976, 0.3049, 0.9289], ["Ga", 0.1206, 0.0728, 0.8762], ["Ga", 0.7163, 0.1965, 0.9345], ["O", 0.091, 0.1777, 0.9041], ["O", 0.8625, 0.3475, 0.9146], ["O", 0.0355, 0.0279, 0.6532], ["Ga", 0.8048, 0.9801, 0.9408], ["O", 0.3329, 0.1749, 0.9595], ["O", 0.1904, 0.062, 0.7138], ["Dy", 0.5492, 0.7374, 0.8124], ["O", 0.474, 0.4779, 0.9592], ["Dy", 0.8609, 0.6722, 0.8144], ["O", 0.1455, 0.6523, 0.8618], ["O", 0.3784, 0.017, 0.8396], ["Dy", 0.4521, 0.2057, 0.8647], ["O", 0.7045, 0.7136, 0.8503], ["O", 0.0207, 0.5141, 0.9619], ["O", 0.7593, 0.4104, 0.8011], ["Dy", 0.2094, 0.9561, 0.8079], ["O", 0.7767, 0.1781, 0.752], ["Ga", 0.5216, 0.1869, 0.6627], ["O", 0.5023, 0.9681, 0.7459], ["O", 0.6858, 0.6427, 0.7878], ["Dy", 0.9706, 0.2709, 0.8878], ["Dy", 0.3587, 0.0199, 0.9347], ["O", 0.6465, 0.8239, 0.9599], ["O", 0.561, 0.1455, 0.9073], ["Dy", 0.6643, 0.6851, 0.6797], ["Ga", 0.7883, 0.3612, 0.8384], ["O", 0.0744, 0.2007, 0.7816], ["Ga", 0.7762, 0.75, 0.7536], ["O", 0.3614, 0.1851, 0.651], ["O", 0.1466, 0.8104, 0.6487], ["O", 0.9543, 0.9767, 0.9601], ["Ga", 0.696, 0.1846, 0.7144], ["O", 0.4005, 0.8201, 0.8083], ["O", 0.1837, 0.3644, 0.6517], ["O", 0.4015, 0.8624, 0.9096], ["O", 0.0613, 0.6863, 0.8082], ["O", 0.5149, 0.1348, 0.7008], ["Ga", 0.1548, 0.673, 0.6727], ["Ga", 0.5455, 0.5305, 0.8596], ["Ga", 0.3365, 0.5438, 0.6736], ["O", 0.9475, 0.6325, 0.9128], ["O", 0.3477, 0.1671, 0.7837], ["O", 0.1694, 0.8609, 0.9587], ["Ga", 0.5296, 0.9949, 0.8284], ["Dy", 0.2641, 0.3406, 0.8136], ["O", 0.2192, 0.1585, 0.8431], ["Ga", 0.868, 0.4881, 0.9398], ["O", 0.4075, 0.5665, 0.8454]]}, "structure_after_r2scan": {"lattice_angstrom": [[9.567, 5.524, 0.0], [-9.567, 5.524, 0.0], [0.0, 0.0, 45.965]], "sites_fractional": [["Ga", 0.0008, 0.5024, 0.6088], ["Ga", 0.1661, 0.8334, 0.6107], ["Ga", 0.0088, 0.0061, 0.6133], ["Ga", 0.1696, 0.3403, 0.6111], ["Ga", 0.3336, 0.6725, 0.6108], ["Ga", 0.3371, 0.1709, 0.6102], ["Ga", 0.4976, 0.5056, 0.6119], ["Ga", 0.6704, 0.839, 0.6103], ["Ga", 0.5018, 0.0025, 0.6092], ["Ga", 0.6702, 0.3402, 0.6089], ["Ga", 0.834, 0.6682, 0.6119], ["Ga", 0.8376, 0.1664, 0.6108], ["N", 0.1673, 0.6687, 0.5958], ["N", 0.3329, 0.0018, 0.5966], ["N", 0.1714, 0.1735, 0.5973], ["N", 0.3335, 0.506, 0.5965], ["N", 0.5023, 0.8362, 0.5966], ["N", 0.5022, 0.3402, 0.5967], ["N", 0.6683, 0.6697, 0.5975], ["N", 0.8401, 0.0022, 0.5968], ["N", 0.6717, 0.1713, 0.5968], ["N", 0.8355, 0.5052, 0.596], ["N", 0.9995, 0.8355, 0.5976], ["N", 0.0013, 0.3351, 0.5966], ["Ga", 0.1672, 0.6673, 0.5538], ["Ga", 0.3327, 0.0, 0.5541], ["Ga", 0.1668, 0.1674, 0.5546], ["Ga", 0.3333, 0.5007, 0.5543], ["Ga", 0.5002, 0.8332, 0.554], ["Ga", 0.4999, 0.3347, 0.5542], ["Ga", 0.667, 0.6668, 0.5547], ["Ga", 0.8349, 0.0002, 0.5544], ["Ga", 0.6679, 0.1674, 0.5541], ["Ga", 0.8337, 0.5014, 0.5537], ["Ga", 0.9995, 0.8338, 0.5548], ["Ga", 0.0004, 0.3332, 0.5541], ["N", 0.0, 0.5, 0.54], ["N", 0.1667, 0.8333, 0.54], ["N", 0.0, 0.0, 0.54], ["N", 0.1667, 0.3333, 0.54], ["N", 0.3333, 0.6667, 0.54], ["N", 0.3333, 0.1667, 0.54], ["N", 0.5, 0.5, 0.54], ["N", 0.6667, 0.8333, 0.54], ["N", 0.5, 0.0, 0.54], ["N", 0.6667, 0.3333, 0.54], ["N", 0.8333, 0.6667, 0.54], ["N", 0.8333, 0.1667, 0.54], ["Ga", 0.0, 0.5, 0.4974], ["Ga", 0.1667, 0.8333, 0.4974], ["Ga", 0.0, 0.0, 0.4974], ["Ga", 0.1667, 0.3333, 0.4974], ["Ga", 0.3333, 0.6667, 0.4974], ["Ga", 0.3333, 0.1667, 0.4974], ["Ga", 0.5, 0.5, 0.4974], ["Ga", 0.6667, 0.8333, 0.4974], ["Ga", 0.5, 0.0, 0.4974], ["Ga", 0.6667, 0.3333, 0.4974], ["Ga", 0.8333, 0.6667, 0.4974], ["Ga", 0.8333, 0.1667, 0.4974], ["N", 0.1667, 0.6667, 0.4835], ["N", 0.3333, 1.0, 0.4835], ["N", 0.1667, 0.1667, 0.4835], ["N", 0.3333, 0.5, 0.4835], ["N", 0.5, 0.8333, 0.4835], ["N", 0.5, 0.3333, 0.4835], ["N", 0.6667, 0.6667, 0.4835], ["N", 0.8333, 1.0, 0.4835], ["N", 0.6667, 0.1667, 0.4835], ["N", 0.8333, 0.5, 0.4835], ["N", 0.0, 0.8333, 0.4835], ["N", 1.0, 0.3333, 0.4835], ["Ga", 0.1667, 0.6667, 0.4409], ["Ga", 0.3333, 1.0, 0.4409], ["Ga", 0.1667, 0.1667, 0.4409], ["Ga", 0.3333, 0.5, 0.4409], ["Ga", 0.5, 0.8333, 0.4409], ["Ga", 0.5, 0.3333, 0.4409], ["Ga", 0.6667, 0.6667, 0.4409], ["Ga", 0.8333, 1.0, 0.4409], ["Ga", 0.6667, 0.1667, 0.4409], ["Ga", 0.8333, 0.5, 0.4409], ["Ga", 0.0, 0.8333, 0.4409], ["Ga", 1.0, 0.3333, 0.4409], ["N", 0.0, 0.5, 0.427], ["N", 0.1667, 0.8333, 0.427], ["N", 0.0, 0.0, 0.427], ["N", 0.1667, 0.3333, 0.427], ["N", 0.3333, 0.6667, 0.427], ["N", 0.3333, 0.1667, 0.427], ["N", 0.5, 0.5, 0.427], ["N", 0.6667, 0.8333, 0.427], ["N", 0.5, 0.0, 0.427], ["N", 0.6667, 0.3333, 0.427], ["N", 0.8333, 0.6667, 0.427], ["N", 0.8333, 0.1667, 0.427], ["Ga", 0.0, 0.5, 0.3844], ["Ga", 0.1667, 0.8333, 0.3844], ["Ga", 0.0, 0.0, 0.3844], ["Ga", 0.1667, 0.3333, 0.3844], ["Ga", 0.3333, 0.6667, 0.3844], ["Ga", 0.3333, 0.1667, 0.3844], ["Ga", 0.5, 0.5, 0.3844], ["Ga", 0.6667, 0.8333, 0.3844], ["Ga", 0.5, 0.0, 0.3844], ["Ga", 0.6667, 0.3333, 0.3844], ["Ga", 0.8333, 0.6667, 0.3844], ["Ga", 0.8333, 0.1667, 0.3844], ["N", 0.1667, 0.6667, 0.3705], ["N", 0.3333, 1.0, 0.3705], ["N", 0.1667, 0.1667, 0.3705], ["N", 0.3333, 0.5, 0.3705], ["N", 0.5, 0.8333, 0.3705], ["N", 0.5, 0.3333, 0.3705], ["N", 0.6667, 0.6667, 0.3705], ["N", 0.8333, 1.0, 0.3705], ["N", 0.6667, 0.1667, 0.3705], ["N", 0.8333, 0.5, 0.3705], ["N", 0.0, 0.8333, 0.3705], ["N", 1.0, 0.3333, 0.3705], ["H", 0.3333, 1.0, 0.3483], ["H", 0.1667, 0.1667, 0.3483], ["H", 0.3333, 0.5, 0.3483], ["H", 0.5, 0.8333, 0.3483], ["H", 0.6667, 0.6667, 0.3483], ["H", 0.6667, 0.1667, 0.3483], ["H", 0.8333, 0.5, 0.3483], ["H", 0.0, 0.8333, 0.3483], ["H", 1.0, 0.3333, 0.3483], ["Ga", 0.0016, 0.4986, 0.0024], ["Ga", 0.1658, 0.8326, 0.9986], ["Ga", 0.9935, 0.996, 0.9987], ["Ga", 0.1647, 0.3299, 0.9995], ["Ga", 0.3302, 0.6632, 0.002], ["Ga", 0.3331, 0.1646, 0.9987], ["Ga", 0.4934, 0.4922, 0.9989], ["Ga", 0.6627, 0.8284, 0.0004], ["Ga", 0.5006, 0.994, 0.0006], ["Ga", 0.6682, 0.3308, 0.9992], ["Ga", 0.8304, 0.6607, 0.9989], ["Ga", 0.8295, 0.1616, 0.0003], ["N", 0.1661, 0.6682, 0.0147], ["N", 0.3336, 0.9981, 0.0132], ["N", 0.1634, 0.1619, 0.0126], ["N", 0.3303, 0.4958, 0.0144], ["N", 0.4983, 0.8277, 0.0149], ["N", 0.5009, 0.3299, 0.0132], ["N", 0.6636, 0.6611, 0.0127], ["N", 0.829, 0.995, 0.0141], ["N", 0.6646, 0.1639, 0.014], ["N", 0.833, 0.4977, 0.014], ["N", 0.9966, 0.8301, 0.0127], ["N", 0.9976, 0.3282, 0.014], ["Ga", 0.1669, 0.6679, 0.0568], ["Ga", 0.3333, 0.9999, 0.0559], ["Ga", 0.1662, 0.1659, 0.0557], ["Ga", 0.3332, 0.4992, 0.0565], ["Ga", 0.5001, 0.8329, 0.057], ["Ga", 0.5003, 0.3328, 0.0559], ["Ga", 0.6663, 0.6657, 0.0558], ["Ga", 0.833, 0.9994, 0.0564], ["Ga", 0.6664, 0.1667, 0.0563], ["Ga", 0.8328, 0.4999, 0.0564], ["Ga", 0.9996, 0.8329, 0.0556], ["Ga", 0.9999, 0.3322, 0.0565], ["N", 0.0, 0.5, 0.0704], ["N", 0.1667, 0.8333, 0.0704], ["N", 0.0, 0.0, 0.0704], ["N", 0.1667, 0.3333, 0.0704], ["N", 0.3333, 0.6667, 0.0704], ["N", 0.3333, 0.1667, 0.0704], ["N", 0.5, 0.5, 0.0704], ["N", 0.6667, 0.8333, 0.0704], ["N", 0.5, 0.0, 0.0704], ["N", 0.6667, 0.3333, 0.0704], ["N", 0.8333, 0.6667, 0.0704], ["N", 0.8333, 0.1667, 0.0704], ["Ga", 0.0, 0.5, 0.113], ["Ga", 0.1667, 0.8333, 0.113], ["Ga", 0.0, 0.0, 0.113], ["Ga", 0.1667, 0.3333, 0.113], ["Ga", 0.3333, 0.6667, 0.113], ["Ga", 0.3333, 0.1667, 0.113], ["Ga", 0.5, 0.5, 0.113], ["Ga", 0.6667, 0.8333, 0.113], ["Ga", 0.5, 0.0, 0.113], ["Ga", 0.6667, 0.3333, 0.113], ["Ga", 0.8333, 0.6667, 0.113], ["Ga", 0.8333, 0.1667, 0.113], ["N", 0.1667, 0.6667, 0.1269], ["N", 0.3333, 1.0, 0.1269], ["N", 0.1667, 0.1667, 0.1269], ["N", 0.3333, 0.5, 0.1269], ["N", 0.5, 0.8333, 0.1269], ["N", 0.5, 0.3333, 0.1269], ["N", 0.6667, 0.6667, 0.1269], ["N", 0.8333, 1.0, 0.1269], ["N", 0.6667, 0.1667, 0.1269], ["N", 0.8333, 0.5, 0.1269], ["N", 0.0, 0.8333, 0.1269], ["N", 1.0, 0.3333, 0.1269], ["Ga", 0.1667, 0.6667, 0.1695], ["Ga", 0.3333, 1.0, 0.1695], ["Ga", 0.1667, 0.1667, 0.1695], ["Ga", 0.3333, 0.5, 0.1695], ["Ga", 0.5, 0.8333, 0.1695], ["Ga", 0.5, 0.3333, 0.1695], ["Ga", 0.6667, 0.6667, 0.1695], ["Ga", 0.8333, 1.0, 0.1695], ["Ga", 0.6667, 0.1667, 0.1695], ["Ga", 0.8333, 0.5, 0.1695], ["Ga", 0.0, 0.8333, 0.1695], ["Ga", 1.0, 0.3333, 0.1695], ["N", 0.0, 0.5, 0.1834], ["N", 0.1667, 0.8333, 0.1834], ["N", 0.0, 0.0, 0.1834], ["N", 0.1667, 0.3333, 0.1834], ["N", 0.3333, 0.6667, 0.1834], ["N", 0.3333, 0.1667, 0.1834], ["N", 0.5, 0.5, 0.1834], ["N", 0.6667, 0.8333, 0.1834], ["N", 0.5, 0.0, 0.1834], ["N", 0.6667, 0.3333, 0.1834], ["N", 0.8333, 0.6667, 0.1834], ["N", 0.8333, 0.1667, 0.1834], ["Ga", 0.0, 0.5, 0.226], ["Ga", 0.1667, 0.8333, 0.226], ["Ga", 0.0, 0.0, 0.226], ["Ga", 0.1667, 0.3333, 0.226], ["Ga", 0.3333, 0.6667, 0.226], ["Ga", 0.3333, 0.1667, 0.226], ["Ga", 0.5, 0.5, 0.226], ["Ga", 0.6667, 0.8333, 0.226], ["Ga", 0.5, 0.0, 0.226], ["Ga", 0.6667, 0.3333, 0.226], ["Ga", 0.8333, 0.6667, 0.226], ["Ga", 0.8333, 0.1667, 0.226], ["N", 0.1667, 0.6667, 0.2399], ["N", 0.3333, 1.0, 0.2399], ["N", 0.1667, 0.1667, 0.2399], ["N", 0.3333, 0.5, 0.2399], ["N", 0.5, 0.8333, 0.2399], ["N", 0.5, 0.3333, 0.2399], ["N", 0.6667, 0.6667, 0.2399], ["N", 0.8333, 1.0, 0.2399], ["N", 0.6667, 0.1667, 0.2399], ["N", 0.8333, 0.5, 0.2399], ["N", 0.0, 0.8333, 0.2399], ["N", 1.0, 0.3333, 0.2399], ["H", 0.3333, 1.0, 0.2621], ["H", 0.1667, 0.1667, 0.2621], ["H", 0.3333, 0.5, 0.2621], ["H", 0.5, 0.8333, 0.2621], ["H", 0.6667, 0.6667, 0.2621], ["H", 0.6667, 0.1667, 0.2621], ["H", 0.8333, 0.5, 0.2621], ["H", 0.0, 0.8333, 0.2621], ["H", 1.0, 0.3333, 0.2621], ["Ga", 0.836, 0.4926, 0.6711], ["O", 0.4803, 0.6978, 0.6968], ["O", 0.4825, 0.6683, 0.9134], ["O", 0.5438, 0.7587, 0.7647], ["Ga", 0.8014, 0.0033, 0.674], ["O", 0.3412, 0.4108, 0.7035], ["O", 0.9603, 0.4475, 0.7547], ["O", 0.8083, 0.1321, 0.9605], ["O", 0.8379, 0.5234, 0.8557], ["O", 0.7605, 0.0614, 0.9082], ["Ga", 0.1713, 0.5029, 0.9442], ["Dy", 0.0412, 0.859, 0.6845], ["O", 0.2744, 0.0737, 0.8971], ["O", 0.0068, 0.8348, 0.8767], ["Ga", 0.831, 0.8385, 0.8719], ["O", 0.9642, 0.3569, 0.846], ["Dy", 0.9926, 0.3344, 0.681], ["O", 0.3199, 0.6847, 0.6513], ["Dy", 0.4612, 0.882, 0.6879], ["O", 0.5044, 0.9705, 0.9609], ["O", 0.9791, 0.6332, 0.6955], ["O", 0.6806, 0.9831, 0.8048], ["O", 0.5507, 0.8736, 0.8604], ["Dy", 0.2231, 0.2158, 0.6794], ["O", 0.5109, 0.3649, 0.8337], ["Dy", 0.6254, 0.6084, 0.9293], ["O", 0.2478, 0.8278, 0.7059], ["O", 0.4189, 0.4617, 0.7813], ["O", 0.2456, 0.8597, 0.7681], ["O", 0.7076, 0.3367, 0.9592], ["Dy", 0.4485, 0.5727, 0.7361], ["O", 0.6713, 0.3487, 0.6499], ["Dy", 0.3533, 0.0427, 0.7384], ["O", 0.6883, 0.03, 0.7004], ["Ga", 0.5949, 0.0119, 0.8877], ["Ga", 0.665, 0.9614, 0.7626], ["O", 0.9822, 0.8782, 0.8107], ["O", 0.9889, 0.499, 0.6493], ["O", 0.6279, 0.2735, 0.7496], ["Dy", 0.5505, 0.3563, 0.7844], ["O", 0.8699, 0.1597, 0.6505], ["O", 0.8128, 0.9122, 0.7645], ["O", 0.6619, 0.621, 0.7242], ["Dy", 0.9922, 0.8257, 0.9318], ["O", 0.0503, 0.2304, 0.7146], ["O", 0.4841, 0.5342, 0.6511], ["Ga", 0.0007, 0.6477, 0.8755], ["O", 0.1617, 0.4384, 0.804], ["O", 0.8629, 0.9062, 0.6975], ["O", 0.8191, 0.6467, 0.6533], ["Dy", 0.0012, 0.0391, 0.7371], ["O", 0.5101, 0.4255, 0.8964], ["Dy", 0.3501, 0.6681, 0.8781], ["O", 0.3201, 0.6619, 0.9614], ["O", 0.9271, 0.0189, 0.8579], ["Ga", 0.3718, 0.7842, 0.7691], ["O", 0.8255, 0.6398, 0.9578], ["Ga", 0.0933, 0.5322, 0.8242], ["Ga", 0.7934, 0.3148, 0.7691], ["Dy", 0.0844, 0.6744, 0.7404], ["O", 0.175, 0.477, 0.9052], ["O", 0.7998, 0.8263, 0.9116], ["O", 0.1718, 0.5341, 0.6948], ["O", 0.1731, 0.3468, 0.9592], ["Ga", 0.4746, 0.7965, 0.9405], ["O", 0.653, 0.1709, 0.8562], ["Dy", 0.1109, 0.3835, 0.7557], ["O", 0.6784, 0.8546, 0.6506], ["O", 0.9714, 0.8018, 0.7419], ["O", 0.2603, 0.6113, 0.7517], ["O", 0.5077, 0.0195, 0.6489], ["Dy", 0.9068, 0.0239, 0.8087], ["O", 0.8087, 0.3429, 0.697], ["Dy", 0.3056, 0.3011, 0.9289], ["Ga", 0.118, 0.0585, 0.8741], ["Ga", 0.7155, 0.1957, 0.9351], ["O", 0.1141, 0.188, 0.8997], ["O", 0.8603, 0.345, 0.9149], ["O", 0.0489, 0.0219, 0.6526], ["Ga", 0.8035, 0.9753, 0.9399], ["O", 0.3346, 0.1667, 0.9586], ["O", 0.1822, 0.0529, 0.7129], ["Dy", 0.5363, 0.6712, 0.8076], ["O", 0.4767, 0.4725, 0.9594], ["Dy", 0.8649, 0.6529, 0.8158], ["O", 0.1516, 0.6476, 0.8588], ["O", 0.3991, 0.0101, 0.8335], ["Dy", 0.4512, 0.1808, 0.8645], ["O", 0.6988, 0.6876, 0.8489], ["O", 0.0223, 0.508, 0.9622], ["O", 0.7498, 0.3666, 0.8043], ["Dy", 0.2138, 0.9598, 0.807], ["O", 0.7887, 0.1567, 0.7532], ["Ga", 0.5215, 0.1824, 0.6633], ["O", 0.499, 0.9507, 0.7473], ["O", 0.7035, 0.6145, 0.7847], ["Dy", 0.9794, 0.2749, 0.8895], ["Dy", 0.3564, 0.0052, 0.9341], ["O", 0.6466, 0.8193, 0.9588], ["O", 0.5599, 0.1406, 0.9094], ["Dy", 0.6623, 0.6829, 0.6784], ["Ga", 0.7903, 0.3409, 0.8429], ["O", 0.0757, 0.1787, 0.7808], ["Ga", 0.7863, 0.7328, 0.7517], ["O", 0.3655, 0.1868, 0.6506], ["O", 0.1482, 0.8082, 0.6501], ["O", 0.9548, 0.9742, 0.9587], ["Ga", 0.6845, 0.1852, 0.7178], ["O", 0.399, 0.77, 0.8092], ["O", 0.1802, 0.3603, 0.6517], ["O", 0.4122, 0.8604, 0.9081], ["O", 0.044, 0.6415, 0.8034], ["O", 0.5033, 0.1259, 0.7012], ["Ga", 0.149, 0.6642, 0.6723], ["Ga", 0.5403, 0.5059, 0.8603], ["Ga", 0.3316, 0.5358, 0.6738], ["O", 0.9595, 0.6284, 0.9134], ["O", 0.3439, 0.1566, 0.7804], ["O", 0.1656, 0.853, 0.9586], ["Ga", 0.5216, 0.9458, 0.8265], ["Dy", 0.265, 0.3183, 0.8126], ["O", 0.2246, 0.1318, 0.8406], ["Ga", 0.8712, 0.4857, 0.9403], ["O", 0.3996, 0.5361, 0.8458]]}, "definitions": "The barrier for holes is the channel's valence edge less the insulator's, and that for electrons is the insulator's conduction edge less the channel's. By our own rule, the glass's valence edge passes over one filled level for every 20 anions, which in oxides usually puts it 0.2 to 0.7 eV under the highest, and with nitrogen can put it further. Its conduction edge passes over up to as many empty levels that are spread over fewer than ten atoms.", "run_times": ["r²SCAN and HSE06 on the channel's crystal in our DFT code (4 atoms): 11 s on 16 vCPUs (Intel Xeon).", "melt, quench and vibrations of the glass with PET-MAD, 6 runs (110 atoms): 1,610 to 2,680 s each on 4 vCPUs (AMD EPYC).", "r²SCAN relaxation of the glass in our DFT code, 6 runs (110 atoms): 219 to 532 s each on 16 vCPUs (Intel Xeon).", "levels of the glass in our DFT code, once with HSE06 and twice with dielectric-dependent PBE0, 6 runs (110 atoms): 431 to 652 s each on 16 vCPUs (Intel Xeon).", "melt and quench of the insulator on the channel with PET-MAD, 10 runs (292 atoms): 1,109 to 2,661 s each on 16 vCPUs (AMD EPYC).", "r²SCAN relaxation of the stack in our DFT code, 10 runs (382 atoms): 568 to 972 s each on 16 vCPUs (Intel Xeon)."]}